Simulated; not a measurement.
{"formula": "BaSrZr2O6", "space_group": "Cmmm", "property": "electronic permittivity and Born charges", "method": {"name": "HSE06 perturbation theory, with the ions held, on the structure from r²SCAN", "program": "dft", "known_error": "In our tests of HSE06 on 19 crystals without moments, the electronic permittivity was typically 2% from the measured one, and at worst 35% too low."}, "notes": ["The indices and the reflectance, at normal incidence, hold well below the gap and above the vibrations, and the polarisability is by Clausius and Mossotti's relation. A single permittivity is a mean over directions, and the single index and the reflectance follow from the mean electronic permittivity. The principal indices are listed lowest first, and the birefringence is their spread.", "Tensors have x along a and y in the plane of a and b, and a Born tensor is that of the atom at its site's listed position, with a row for each direction of the field. An element's sites are numbered in the structure's order.", "The remaining notes are on the crystal's structure and ground state.", "The gap in r²SCAN is typically 20 to 30% too narrow, by our tests."], "caution": "Some of these results are doubtful; see the notes after them.", "values": {"electronic_permittivity": 4.13, "refractive_index": 2.03, "principal_refractive_indices": [2.029, 2.029, 2.038], "birefringence": 0.009, "reflectance_below_the_gap": 0.116, "electronic_polarisability_Å3_per_formula_unit": 17.6, "electronic_permittivity_tensor": [[4.12, 0, 0], [0, 4.12, 0], [0, 0, 4.16]], "born_charges_e": [{"site": "Ba", "mean": 2.69, "tensor": [[2.45, 0, 0], [0, 2.83, 0], [0, 0, 2.8]]}, {"site": "Sr", "mean": 2.58, "tensor": [[2.68, 0, 0], [0, 2.42, 0], [0, 0, 2.63]]}, {"site": "Zr", "mean": 5.84, "tensor": [[5.89, 0.31, 0], [-0.11, 5.78, 0], [0, 0, 5.85]]}, {"site": "O1", "mean": -2.82, "tensor": [[-1.89, -0.15, 0], [-0.12, -1.91, 0], [0, 0, -4.64]]}, {"site": "O2", "mean": -2.79, "tensor": [[-1.91, 0, 0], [0, -4.55, 0], [0, 0, -1.92]]}, {"site": "O3", "mean": -2.87, "tensor": [[-4.66, 0, 0], [0, -1.95, 0], [0, 0, -2.0]]}]}, "structure": {"cell": {"a": 8.279, "b": 8.332, "c": 4.196}, "sites": [["Ba", "2a", 0, 0, 0], ["Sr", "2b", 0.5, 0, 0], ["Zr", "4f", 0.25, 0.25, 0.5], ["O", "4e", 0.25, 0.25, 0], ["O", "4h", 0.2881, 0, 0.5], ["O", "4j", 0, 0.218, 0.5]], "relaxed_in": "r²SCAN", "starting_structure": "a calculated one from the Materials Project"}, "ground_state": {"method": "r²SCAN", "program": "dft", "energy_above_hull_meV_per_atom": 22, "magnetic_order": "none"}, "notes_on_the_results": {"notes": ["The structure's stability wasn't tested in HSE06. In r²SCAN a vibration at Γ is imaginary, at 28i cm⁻¹."]}, "run_times": {"this_property": ["HSE06 single point (10 atoms, 16 k-points): 5 s on 16 vCPUs (AMD EPYC).", "HSE06 DFPT permittivity and Born charges with their ground state (10 atoms, 16 k-points, further k-points of its own for the field's response): 35 s on 16 vCPUs (AMD EPYC).", "Together these used 11 vCPU-minutes."]}}